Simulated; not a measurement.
{"formula": "Sc3In", "space_group": "P6_3/mmc", "property": "sound speeds, the Debye temperature, and rough estimates of the thermal conductivity", "method": {"name": "Christoffel's equation for sound, starting from the crystal as relaxed in AM05", "program": "VASP 6.6.1", "run_in": "AM05", "by_quantity": ["Debye temperature, longitudinal speed of sound, transverse speed of sound: AM05, from the elastic constants"], "in_general": "The elastic constants, from strained cells in the ground state's own method, give the speeds and the Debye temperature. Cahill's model gives the conductivity of a glass, and Slack's formula a rough one for the crystal, with no scattering calculated and the anharmonicity guessed from Poisson's ratio. In our test on 51 measured crystals, with r²SCAN's elastic constants, Slack's was typically off by a factor of 2.6, either way. The ground state's own program gives the stresses. Our own scripts fit the elastic constants to them, and apply the published formulas."}, "values": {"longitudinal_sound_speed_of_a_polycrystal_in_km/s": 5.12, "shear_sound_speed_of_a_polycrystal_in_km/s": 2.96, "Debye_mean_of_the_sound_speeds_in_km/s": 3.28, "highest_sound_speed_in_any_direction_in_km/s": 5.26, "lowest_sound_speed_in_any_direction_in_km/s": 2.79, "acoustic_impedance_of_a_polycrystal_in_MRayl": 23.7, "Debye_temperature_from_the_elastic_constants_in_K": 347, "least_lattice_thermal_conductivity_at_300_K_by_Cahill's_model_in_W/(m_K)": 0.71, "lattice_thermal_conductivity_at_300_K_by_Slack's_formula_in_W/(m_K)": null}, "structure": {"cell": {"a": 6.351, "c": 5.136}, "sites": [["Sc", "6h", 0.8311, 0.6622, 0.25], ["In", "2c", "1/3", "2/3", 0.25]], "relaxed_in": "AM05", "starting_structure": "a measured one from the Crystallography Open Database"}, "notes_on_the_results": {"notes": ["Sound, from the elastic constants by VASP's AM05: in a polycrystal 5.12 km/s lengthwise and 2.96 in shear, from a bulk modulus of 67.2 GPa, a shear modulus of 40.5 GPa and a density of 4.62 g/cm³. Its acoustic impedance is 23.7 MRayl.", "The three waves' speeds in km/s are 4.97, 3.17 and 2.79 along a; 5.17, 3.17 and 3.17 along c. Over all directions they range from 2.79 to 5.26.", "Debye temperature: 347 K, from a mean speed of 3.28 km/s, which is over the single crystal's directions and weights the slowest waves most.", "Cahill's model gives 0.71 W/(m K) at 300 K for the conductivity that its lattice would have as a glass, which is roughly the least that it could have.", "In AM05 it is a metal, whose electrons carry and scatter heat, so Slack's estimate is left out."]}, "run_times": {"this_calculation": ["The learned potential PET-OMat, finite-difference Hessian to precondition DFT's relaxation, 5 runs (8 atoms): 14 to 15 s each on 4 vCPUs (AMD EPYC), summing to 73 s.", "VASP, AM05 relaxation in a fixed cell for the elastic constants, 5 runs (8 atoms, 1,573 k-points, spin-polarised, 2 steps): 6.8 min to 1.9 h each on 16 vCPUs, summing to 3.8 h.", "Together these used 61 vCPU-hours."]}}